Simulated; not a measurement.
{"formula": "YBiWO6", "space_group": "P-31c", "property": "orbital make-up of the electronic states", "method": {"name": "r²SCAN, with Löwdin's projections of the states", "program": "our DFT code", "known_error": "In our tests on 61 crystals, our DFT code and VASP agreed within 0.05 eV on a centre and 1 point on a share nine times in ten, but another choice of orbitals often changes a share by 10 to 60% of itself, and typically moves a centre by 0.1 eV, or by 0.3 for an early metal's d and 0.7 for a metal's p."}, "notes": ["Our DFT code projects the states on free atoms' orbitals, made orthogonal by Löwdin's method, and our own script averages over energy, so counts and shares are approximate.", "A shell's centre is the mean energy of the middle 80% of its filled states, over all its element's atoms, and its marks are the means around their 10% and 90% points. Its count includes its share of the bonds, so a formally empty shell has one too.", "What a shell has below the lowest energy that is counted, as in the 2s bands of N, O and F, is left out, so its count can be short.", "Energies are from the valence-band top, and states are counted down to −12 eV, or −17 for Bi 6s. A shell may have gaps between its marks, so its centre is a mean and needn't be a level. Weight in a distant band can pull a mark far out, and the centre too.", "The shares of the highest filled and the lowest empty state are means over any states that are degenerate with them. Those within 0.3 eV can differ, since a flatter band nearby can outweigh that state.", "The rest of the states lies in shells that aren't named, such as most elements' outer s, or in no orbital, as between the atoms. Most metals' empty p shells aren't projected on, so their neighbours' counts and shares take in part of that weight.", "The d shell of Y is wide enough to take in part of the neighbours' states, so its weight in the filled states can be too high.", "These states are calculated without spin–orbit coupling, which would split Bi 6p and W 5d.", "The remaining notes are on the crystal's structure and ground state.", "The gap in r²SCAN is typically 20 to 30% too narrow, by our tests.", "With spin–orbit coupling a gap in r²SCAN is usually too narrow, so it needn't be nearer the real one than the gap without."], "values": {"filled_shells": {"Y 4d": {"electrons_per_atom": 1.1, "centre_eV": -3.74, "lower_mark_eV": -5.8, "upper_mark_eV": -1.8}, "Bi 6s": {"electrons_per_atom": 1.8, "centre_eV": -8.71, "lower_mark_eV": -10.2, "upper_mark_eV": -1.2}, "Bi 6p": {"electrons_per_atom": 1.2, "centre_eV": -4.61, "lower_mark_eV": -6.0, "upper_mark_eV": -2.6}, "W 5d": {"electrons_per_atom": 3.0, "centre_eV": -5.12, "lower_mark_eV": -6.0, "upper_mark_eV": -3.6}, "O 2p": {"electrons_per_atom": 4.9, "centre_eV": -3.18, "lower_mark_eV": -5.6, "upper_mark_eV": -1.4}}, "shares_within_0.3_eV_of_the_valence_band_top_percent": {"O 2p": 79, "Bi 6s": 17, "W 5d": 1, "the rest": 3}, "shares_within_0.3_eV_of_the_conduction_band_bottom_percent": {"W 5d": 53, "Bi 6p": 23, "O 2p": 18, "Y 4d": 2, "the rest": 4}, "shares_of_the_highest_filled_state_percent": {"O 2p": 81, "Bi 6s": 18, "the rest": 2}, "shares_of_the_lowest_empty_state_percent": {"W 5d": 54, "Bi 6p": 25, "O 2p": 14, "Y 4d": 2, "the rest": 4}}, "structure": {"cell": {"a": 5.549, "c": 9.505}, "sites": [["Y", "2c", "1/3", "2/3", 0.25], ["Bi", "2b", 0, 0, 0], ["W", "2d", "2/3", "1/3", 0.25], ["O", "12i", 0.0432, 0.3802, 0.6372]], "relaxed_in": "r²SCAN", "starting_structure": "a calculated one from the Alexandria database"}, "ground_state": {"method": "r²SCAN", "program": "our DFT code", "energy_above_hull_meV_per_atom": 118, "magnetic_order": "none"}, "run_times": {"this_property": ["Our DFT code, r²SCAN single point with density of states (18 atoms, 75 k-points, 864-point k-mesh for the density of states): 18 s on 16 vCPUs (AMD EPYC)."]}}